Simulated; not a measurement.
{"formula": "Li2PdP2O7", "space_group": "Imma", "property": "refractive index and optical absorption", "method": {"name": "r²SCAN by independent particles, moved to HSE06's gap, without excitons, local fields, phonons or spin–orbit coupling", "program": "dft", "known_error": "In our tests on 54 crystals with direct gaps over 1.2 eV, it missed the refractive index measured below the gap by 3% on average, while Abbe numbers were about a quarter too high, and absorption near the edge was often only half the measured."}, "notes": ["If this gap lies between the filled and the empty d levels of Pd, excitations within that shell can absorb light far below it.", "The onsets share the error of HSE06's gap. We have no test on such crystals, and in our tests on nine compounds of Pd, Pt or Ir without moments, none an oxide, fluoride or chloride, HSE06 missed the measured gap by 0.3 eV on average, either way.", "Coordinates of k are in the reciprocal axes of the conventional cell.", "The remaining notes are on the crystal's structure and ground state.", "In our tests on compounds of Rh, Ir, Pd, Pt or Au with oxygen or a halogen, the gap in r²SCAN was typically 30 to 50% narrower than HSE06's, which may itself be too wide."], "caution": "Some of these results are doubtful; see the notes after them.", "values": {"refractive_index_at_long_wavelengths": 1.69, "electronic_permittivity": 2.87, "refractive_index_at_589_nm": 1.72, "refractive_index_at_589_nm_by_polarisation": {"along a": 1.67, "along b": 1.74, "along c": 1.75}, "birefringence_at_long_wavelengths": 0.075, "birefringence_at_589_nm": 0.086, "abbe_number": 36, "onset_of_direct_absorption_at_1_per_μm_eV": 5.51, "onset_above_band_gap_eV": 2.55, "onset_of_direct_absorption_at_10_per_μm_eV": 5.66, "direct_absorption_at_589_nm_per_μm": 0, "efficiency_of_an_ideal_solar_cell_0.5_μm_thick_by_direct_absorption_percent": 0.2}, "structure": {"cell": {"a": 6.389, "b": 13.036, "c": 7.177}, "sites": [["Li", "8g", 0.25, 0.0212, 0.25], ["Pd", "4c", 0.25, 0.25, 0.25], ["P", "8h", 0, 0.1399, 0.5549], ["O", "4e", 0, 0.25, 0.6554], ["O", "8h", 0, 0.0585, 0.7018], ["O", "16j", 0.2003, 0.1352, 0.4351]], "relaxed_in": "r²SCAN", "starting_structure": "a calculated one from the Materials Project"}, "ground_state": {"method": "r²SCAN", "program": "dft", "energy_above_hull_meV_per_atom": 7, "magnetic_order": "none"}, "notes_on_the_results": {"notes": ["Every transition is moved up by 1.66 eV, which makes the least direct gap 2.97 eV, as in HSE06. That is also its band gap, to within 0.02 eV.", "The transition across r²SCAN's least direct gap, at the zone-boundary point k = (0, 0.5, 0.5), is forbidden or nearly so: its Kane energy 2|p|²/m is under 0.01 eV. No transition at that point up to 3.0 eV higher has a mean Kane energy of 1 eV.", "Direct absorption that is under 1 per μm, but can still matter in a thick piece, begins at the least direct gap of 2.97 eV.", "Some polarisation reaches 1 per μm at 4.24 eV, but from 4.71 to 5.08 eV none does, and only at 5.65 eV do they all. By axis, it is first reached at 5.51 eV along a, 4.27 eV along b and 4.24 eV along c. In between, the strongest absorption falls back to 0.68 per μm, at 4.42 eV.", "Up to 10 eV, the mean ε₂, smoothed, has peaks of 5.2 at 6.0 eV, 3.0 at 6.8 eV and 1.3 at 8.6 eV.", "Sunlight (AM1.5G) offers 2.1 mA/cm² above the band gap of 2.96 eV, of which a film 500 nm thick on a mirror, with no reflection at its front, absorbs 0.1. With only the radiative loss of a perfect absorber with that gap, a film's efficiency would be 0.2%. That is as uncertain as the absorption near the edge.", "The shift exceeds the gap that it corrects, so the strength of the absorption near the edge is uncertain.", "A weaker band lies below the main absorption, and the onset at 1 per μm may be either's.", "The remaining notes are on the crystal's structure and ground state.", "The crystal lies 7 meV per atom above another structure of this formula, one built by analogy with a form of Na₂PdP₂O₇, in space group Imma too but with its atoms arranged differently."]}, "run_times": {"this_property": ["HSE06 single point with band energies (24 atoms, 48 k-points, bands at 2 k-points): 39 s on 16 vCPUs (AMD EPYC).", "r²SCAN single point with independent-particle optics, 2 runs (24 atoms, 72 k-points): 28 s (1 k-point for the optics, 41 empty bands) and 7.1 min (77 empty bands) on 4 vCPUs (AMD EPYC).", "Together these used 41 vCPU-minutes."]}}